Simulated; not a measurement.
{"formula": "LaTa7O19", "space_group": "P-6c2", "property": "large polarons", "method": {"name": "r²SCAN, by Fröhlich's model and Feynman's solution of it, from the band masses, the Born charges and the vibrations at Γ", "program": "dft", "known_error": "In our tests on six simple semiconductors and halides, the electrons' coupling lay within 20% of the value that follows from measurements in five (listed by Devreese, arXiv:cond-mat/0004497) and was half of it in CuCl (whose measured phonon we took from memory), and holes, edges of d or f bands and compounds of Pb, Bi or Po weren't tested."}, "notes": ["Spin–orbit coupling is left out. Where an edge is made of the levels of Ta, other than s levels, it can change that carrier's mass severalfold, and the other values change with the mass.", "Masses are in electron masses, at the polar phonons' energy from each band edge, and α is the Fröhlich coupling. The model leaves out short-range forces, which can trap a carrier whatever its α.", "The remaining notes are on the crystal's structure and ground state.", "In a wide-gap oxide of Ti, V, Nb, Ta, Mo or W, the gap in r²SCAN is typically 0 to 15% below the measured edge of absorption, by our tests.", "With spin–orbit coupling a gap in r²SCAN is usually too narrow, so it needn't be nearer the real one than the gap without."], "caution": "Some of these results are doubtful; see the notes after them.", "values": {"electron_frohlich_coupling": null, "electron_polaron_binding_meV": null, "electron_polaron_mass_m_e": null, "hole_frohlich_coupling": 5.99, "hole_polaron_binding_meV": null, "hole_polaron_mass_m_e": null, "mean_longitudinal_polar_phonon_meV": 80}, "structure": {"cell": {"a": 6.243, "c": 20.03}, "sites": [["La", "2a", 0, 0, 0], ["Ta", "2c", "1/3", "2/3", 0], ["Ta", "12l", 0.0265, 0.3351, 0.1563], ["O", "4g", 0, 0, 0.1327], ["O", "4h", "1/3", "2/3", 0.1681], ["O", "6k", 0.0425, 0.2905, 0.25], ["O", "12l", 0.0977, 0.3888, 0.0575], ["O", "12l", 0.4206, 0.0877, 0.6538]], "relaxed_in": "r²SCAN", "starting_structure": "a calculated one from the Materials Project"}, "ground_state": {"method": "r²SCAN", "program": "dft", "energy_above_hull_meV_per_atom": 0, "magnetic_order": "none"}, "notes_on_the_results": {"notes": ["ε∞ is 5.13 and ε₀ is 39.0, and 1/ε∞ − 1/ε₀, as a mean over directions, is 0.169. The longitudinal polar modes that screen most lie between 46 and 117 meV.", "Electrons, at M: the conductivity mass is 2.8, and α uses ⟨√m⟩² = 2.6. Summed over the polar modes, α is 3.62, and with a mean phonon of 80 meV the length √(ħ/2mω) is 4.3 Å. The polaron is bound by 304 meV, and its mass is 8.3. With the band's anisotropy, the coupling adds to the polaron's mass, to first order, as α = 4.69 would in a round band. By direction and band, the masses run from about 1.2 to 16 or more, so one mass stands for them only roughly. So heavy a carrier, with so short a length, may really be a small polaron, which this model doesn't describe. The conductivity mass and the polaron's mass are unsure, since they depend on how the band is interpolated and averaged between the calculated directions. The band is no ellipsoid, and by a rough estimate its warping could change the polaron's mass by over a fifth. None of these numbers for the electrons counts as a value, since in r²SCAN another valley at K, or a flat stretch of the band, lies within 0.05 eV of their edge, and the model leaves that out.", "Holes, at K: the conductivity mass is 14, and α uses ⟨√m⟩² = 7.0. Summed over the polar modes, α is 5.99, and with a mean phonon of 80 meV the length √(ħ/2mω) is 2.6 Å. The polaron is bound by 534 meV, and its mass is 110. The polaron's binding and mass count as no value, since so strongly coupled a carrier may well trap itself and hop, which a large polaron's model doesn't describe. Many carriers would lie further from the edge than the band was followed, so the conductivity mass and the polaron's mass are rough. Another valley at Γ, 0.05 eV further from the gap, is left out.", "Each band within 0.12 eV of an edge is calculated out to 0.4 Å⁻¹ from it, and interpolated smoothly between the calculated directions. The conductivity mass is from the carriers' mean squared speed in those bands, by Boltzmann's weights. Their kT is set to two fifths of the phonons' energy, so that a parabolic band's current would be carried at that energy.", "For the coupling and the range of masses, a band is taken as a parabola in each direction, which understates α and the polaron's mass where it flattens further out. Where it doesn't reach the phonons' energy, the parabola is fitted where it comes nearest to that, and is rough. In the coupling, a split-off band counts by its Boltzmann factor at 300 K, or is left out if it's over 0.04 eV away and flat in some direction. A polaron's mass is the conductivity mass times the factor that Feynman's whole solution gives for the ellipsoid that best fits its band.", "The stiffness against its softest strain is too small, or too uncertain, to tell whether the structure is mechanically stable.", "The remaining notes are on the crystal's structure and ground state.", "The ground state's band edges weren't searched for again with spin–orbit coupling, so its gap with that may be too wide."]}, "run_times": {"this_property": ["r²SCAN DFPT Γ-point phonons, permittivity and Born charges with their ground state (54 atoms, 32 k-points, 32-point k-mesh for the field's response in a reduced basis): 1.7 h on 16 vCPUs (AMD EPYC).", "r²SCAN single point with band energies, 7 runs (54 atoms, 32 k-points): from 14 s (bands at 3 k-points) to 3.3 min (bands at 56 k-points) on 16 vCPUs (AMD EPYC), summing to 7.0 min.", "Together these used 29 vCPU-hours."]}}